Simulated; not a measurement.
{"formula": "RbDyS2", "space_group": "R-3m", "property": "point defect", "of": {"defect": "interstitial Rb"}, "method": {"name": "r²SCAN+rVV10 supercell at one k-point, searched from several starting structures in PBEsol, corrected for its size, and set against HSE06's band edges", "program": "VASP 6.6.1, with our DFT code for the band edges and the permittivity, and pydefect 0.10.1 for the correction"}, "notes": ["Charges from +1 to −1 were calculated, in a supercell of 48 atoms whose images lie 11.3 Å apart. There, at one mean-value k-point, away from Γ, VASP relaxed six defect structures with PBEsol, and then, with r²SCAN+rVV10, the best at each charge that the defect held. A relaxation stops, often at its first step in the second functional, once it is predicted to gain under 4 meV more in the first or 8 meV in the second, and that gain is counted. One that runs out of steps may have up to 50 meV left. The size correction (after Kumagai and Oba) uses a static permittivity of 7.3 to 13.0 by axis.", "Only its likeliest places were calculated, so a lower one may have been missed. Only the nearest neighbours are listed, so longer bonds may be left out. HSE06 often makes so wide a gap too narrow, by a few tenths of an eV or, in the widest, by over 2 eV, so levels may lie further from one edge or both than is given, and one just inside the true gap may be missed. The edges' error also passes into the formation energies of charged states, and of those with a shallow or localised carrier.", "The remaining notes are on the crystal's structure and ground state.", "Dy is calculated as trivalent, with its 4f electrons held in the core, so their moment and levels are left out. Its PAW file is pslibrary's, regenerated with an added f projector that was set by agreement with VASP.", "The gap in r²SCAN+rVV10 is usually too narrow, but the 4f levels that are left out, above all Pr's and Tb's, can really lie inside a wide gap, and make the real one narrower still."], "structure": {"cell": {"a": 4.036, "c": 22.828}, "sites": [["Rb", "3a", 0, 0, 0], ["Dy", "3b", 0, 0, 0.5], ["S", "6c", 0, 0, 0.2312]], "relaxed_in": "r²SCAN+rVV10", "starting_structure": "a measured one from the Crystallography Open Database"}, "values": {"host_band_gap_eV": 3.19, "stable_charges": [1, 0], "transition_levels": [{"charges": "+1/0", "above_valence_band_eV": 3.13, "below_conduction_band_eV": 0.06, "kind": "shallow donor"}], "formation_energy_with_fermi_level_at_valence_band_top_eV": {"+1": 0.01, "0": 3.14}, "formation_energy_with_fermi_level_in_mid_gap_eV": 1.6, "growth_for_these_energies": {"favours_the_defect": "most", "chemical_potentials_from_elements_at_0_K_eV": {"Rb": 0.0}, "in_equilibrium_with": ["elemental Rb"]}, "opposite_growth": {"chemical_potentials_from_elements_at_0_K_eV": {"Rb": -2.56}, "in_equilibrium_with": ["solid Dy₆S₁₁ (structure by analogy)", "solid Rb₂S₅ from the Materials Project"], "adds_to_formation_energy_eV": 2.55}}, "ground_state": {"method": "r²SCAN+rVV10", "program": "our DFT code", "energy_above_hull_meV_per_atom": 0, "magnetic_order_without_4f_moments": "none"}, "notes_on_the_results": {"notes": ["Aligned by the mean electrostatic potential, HSE06's valence-band top lies 0.36 eV below r²SCAN+rVV10's, and its conduction-band bottom 0.23 eV above r²SCAN+rVV10's, whose gap is 2.61 eV with the supercell's settings. The 4f electrons of Dy are held in the core, so any band edge, level or trapping that they would bring is left out. Unless it is said below, a deep level stays put while those edges move, so its depth changes by that edge's shift.", "The level (+1/0) is shallow: no deeper state of its electron was found by a search that began in PBEsol, and a hydrogen-like model with a calculated band mass of 0.51 free-electron masses binds it by roughly 0.061 eV.", "At a charge of +1, it has 4 S at 2.95 to 3.05 Å, 3 Rb at 3.00 to 3.03 Å and 1 Dy at 3.47 Å, and 3 Rb atoms have moved 0.6 to 0.7 Å away from it."], "on_the_method": {"known_error": "This sort of defect wasn't checked systematically, but donors' levels deeper than 0.1 eV were 0.4 eV from measured ones on average, and anion vacancies' 0.6 eV; formation energies were 0.5 eV off for Schottky and Frenkel pairs, nearly all in halides, and a like calculation of neutral oxygen vacancies was 0.8 eV off."}}, "run_times": {"this_property": ["Our DFT code, r²SCAN single point, 2 runs (4 atoms): 5 s (100 k-points) and 6 s (432 k-points) on 4 vCPUs (AMD EPYC).", "Our DFT code, r²SCAN single point with band energies, 3 runs (4 atoms): from 5 s (100 k-points, bands at 8 k-points) to 6 s (196 k-points, bands at 4 k-points) on 4 vCPUs (AMD EPYC), summing to 17 s.", "Our DFT code, HSE06 single point (4 atoms, 100 k-points): 11 s on 16 vCPUs (AMD EPYC).", "Our DFT code, r²SCAN DFPT Γ-point phonons, permittivity and Born charges with their ground state (4 atoms, 100 k-points, 240-point k-mesh for the field's response in a reduced basis, 1,400-point k-mesh for the sum of the electric susceptibility): 2.7 min on 4 vCPUs (AMD EPYC).", "pydefect, finite-size charge corrections, 6 runs: 2 s each on 4 vCPUs (AMD EPYC), summing to 12 s.", "Its runs, timed or not, include those on the perfect crystal, and any on an element, but not those behind its hull of competing phases."]}}